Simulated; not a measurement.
{"formula": "NbPd2", "space_group": "Immm", "property": "dilute substitutional solute", "of": {"solute": "Al"}, "method": {"name": "r²SCAN supercell, relaxed in a fixed cell and corrected for its strain", "program": "dft", "known_error": "In pure non-magnetic metals, plain r²SCAN missed 22 measured heats of solution by 0.13 eV on average and up to 0.5, 32 changes of volume by 0.6 Å³ and up to 3.8, with transition metals' the worst, and 18 bindings with a vacancy by 0.07 eV and up to 0.2, and all three heats at saturation were 0.3 to 0.7 eV too high; no compound was checked."}, "notes": ["One atom of Al took the place of one of Pd or Nb in a supercell of 48 atoms that repeats every 9.7 Å, and the atoms were relaxed in the fixed cell. Each of two unlike sites was calculated."], "values": {"replaces": "Pd", "heat_of_solution_from_its_element_eV": -0.93, "chemical_potential_of_the_replaced_atom_for_that_heat_from_its_element_eV": -0.63, "heat_of_solution_at_saturation_eV": 0.3, "change_of_volume_Å3_per_solute_atom": 0.8}, "structure": {"cell": {"a": 2.827, "b": 3.93, "c": 8.41}, "sites": [["Nb", "2a", 0, 0, 0], ["Pd", "4i", 0, 0, 0.3336]], "relaxed_in": "r²SCAN", "starting_structure": "a calculated one from the Materials Project"}, "ground_state": {"method": "r²SCAN", "program": "dft", "energy_above_hull_meV_per_atom": 0, "magnetic_order": "none"}, "notes_on_the_results": {"notes": ["Its heat of solution on Pd is −0.93 eV, counted from fcc Al (space group Fm-3m), so dissolving it gives off heat. That is for the growth of the host that favours the solute most, with a chemical potential, counted from the element at 0 K, of −0.63 eV for Pd, in equilibrium with solid Nb₂Pd from the Materials Project. The heat would be −0.71 eV on Nb, in the growth that favours each. So those differences needn't be site preferences. The Al prefers the site of Pd to that of Nb by 0.56 eV where the host is grown poorest in Pd, and the site of Pd to that of Nb by 0.05 eV where it is poorest in Nb. At saturation the heat on Pd is 0.30 eV, with chemical potentials, counted from the elements at 0 K, of −1.23 eV for Al and −0.63 eV for Pd, in equilibrium with solid Nb₂Pd from the Materials Project and solid Pd₂Al from the Materials Project. The higher the heat at saturation, the less dissolves.", "With the Al on Pd, relaxing moves the nearest atoms: 5 Nb by 0.07 Å outwards on average; 7 Pd by 0.06 Å inwards on average. The Al ends 0.08 Å off the site, and as nearest neighbours has 7 Pd at 2.69 to 2.80 Å and 5 Nb at 2.85 to 2.89 Å. By the cell's stress and the host's bulk modulus, each atom of Al would swell the crystal by 0.8 Å³, or 5% of a mean atom's volume. This state has no moments, and no run started with one on the solute.", "On Nb the Al would change the volume by −2.5 Å³, and has 10 Pd at 2.76 to 2.84 Å and 2 Nb at 2.88 Å.", "No site between the atoms was calculated. Each cell was relaxed again after the Al had been pushed 0.3 Å off its place, so that no symmetry could hold it. That gained no more than 0.02 eV. A lower form may still have been missed. Zero-point motion and the entropy of vibrations are left out."]}, "run_times": {"this_property": ["Choice of a supercell: 3 s on 16 vCPUs (AMD EPYC).", "r²SCAN single point (3 atoms, 3,072 k-points): 14 s on 16 vCPUs (AMD EPYC).", "r²SCAN single point, 6 runs: from 19 s (3 atoms, 3,072 k-points) to 2.7 min (48 atoms, 192 k-points) on 16 vCPUs (Intel Xeon), summing to 6.8 min.", "r²SCAN relaxation in a fixed cell, 6 runs (48 atoms, 3×3×3 k-mesh): from 27 s (4 steps) to 2.5 min (5 steps) on 16 vCPUs (Intel Xeon), summing to 7.8 min.", "Together these used 4.0 vCPU-hours.", "Its runs, timed or not, include those on the perfect crystal, but not any shared ones behind its elements' energies and its competing phases."]}}